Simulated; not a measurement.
{"formula": "NaYRuH6", "space_group": "F-43m", "property": "point defect", "of": {"defect": "Co on Ru's site"}, "method": {"name": "HSE06 supercell at one k-point, with the atoms held where r²SCAN left them after a search in PBEsol, and corrected for its size", "program": "VASP 6.6.1, with our DFT code for the band gap and the permittivities, and pydefect 0.10.1 for the correction", "known_error": "Twelve levels of V to Ni in five semiconductors, none an oxide or halide, lay 0.2 eV too near the valence band on average and up to 0.75."}, "notes": ["Only the nearest neighbours are listed, so longer bonds may be left out.", "The remaining notes are on the crystal's structure and ground state.", "The gap in r²SCAN is typically 20 to 30% too narrow, by our tests."], "caution": "Some of these results are doubtful; see the notes after them.", "structure": {"cell": {"a": 6.994}, "sites": [["Na", "4a", 0, 0, 0], ["Y", "4b", 0.5, 0.5, 0.5], ["Ru", "4c", 0.25, 0.25, 0.25], ["H", "24g", 0.0075, 0.25, 0.25]], "relaxed_in": "r²SCAN", "starting_structure": "a calculated one, made by putting other elements into a structure from the Materials Project or the Crystallography Open Database and relaxing it with the learned potential PET-OMat"}, "values": {"host_band_gap_eV": 3.95, "stable_charges": [1, 0, -1], "further_charges_may_be_stable": true, "transition_levels": [{"charges": "+1/0", "above_valence_band_eV": 3.08, "below_conduction_band_eV": 0.86}, {"charges": "0/-1", "above_valence_band_eV": 3.27, "below_conduction_band_eV": 0.68}]}, "ground_state": {"method": "r²SCAN", "program": "our DFT code", "energy_above_hull_meV_per_atom": 0, "magnetic_order": "none"}, "notes_on_the_results": {"notes": ["Charges from +3 to −3 were calculated, in a supercell of 72 atoms whose images lie 9.9 Å apart. There, at one mean-value k-point, away from Γ, VASP relaxed 35 defect structures with PBEsol, and then, with r²SCAN, the best at each charge that the defect held. A relaxation stops, often at its first step in the second functional, once it is predicted to gain under 4 meV more in the first or 8 meV in the second, and that gain is counted. One that runs out of steps may have up to 50 meV left. The size correction (after Kumagai and Oba) uses a static permittivity of 11.8.", "VASP then ran HSE06 on six of the defect's structures and on the perfect cell, with the atoms held. Those are the states that were stable in r²SCAN or might become so, with any other spin that lay lowest in PBEsol but that neither of the two could hold, and the hybrid hasn't tested any other charge. The valence-band top is the perfect cell's highest level, moved by r²SCAN's step from its k-point to the true top, and the gap of 3.9 eV is HSE06's by our DFT code.", "As the Fermi level rises through the gap, the defect's charge goes from +1 to 0, then −1. (+1/0) lies 3.08 eV above the valence-band top and 0.86 eV below the conduction-band bottom. (0/−1) lies 3.27 eV above the valence-band top and 0.68 eV below the conduction-band bottom.", "Counting from the valence-band top, the study from r²SCAN's energies, in the same gap, has (+1/0) at 3.12 eV; (0/−1) at 3.30 eV.", "At a charge of +1, it has 6 H at 1.54 Å, where Ru had 6 H at 1.70 Å. At a charge of 0, with one unpaired electron and 74% of the atoms' spin on one Co, it has 6 H at 1.55 to 1.64 Å, where Ru had 6 H at 1.70 Å. At a charge of −1, with two unpaired electrons and 80% of the atoms' spin on one Co, it has 6 H at 1.65 Å, where Ru had 6 H at 1.70 Å.", "In HSE06 some of the charge is in a band at a charge of −3, so that state is left out.", "Where Co has a partly filled d or f shell, its levels are less sure, since its structures and spins come from semilocal functionals, and a hybrid too can misplace such a shell. At a charge of +3 a state with two unpaired electrons lay lowest in PBEsol, but had some of its charge in a band. So the one that was kept, with no unpaired electrons, may be an excited state, and that charge more stable than it seems.", "These further numbers aren't settled. A state at a charge of +3 isn't counted, since a carrier is held only weakly or loosely, and a distortion that wasn't calculated might trap it. If it is counted, then by HSE06's own states, at +3, +2, +1, 0, −1 and −3, (+3/+1) lies 0.27 eV above the valence-band top.", "The charge 0 is stable by only 0.09 eV, which is within this method's error, so it may not be stable at all. In such a compound of Ru, HSE06's gap may be too wide as well as too narrow, and the levels' depths err with it."]}, "run_times": {"this_property": ["Our DFT code, r²SCAN single point (9 atoms, 5×5×5 k-mesh): 5 s on 4 vCPUs (Intel Xeon).", "Our DFT code, HSE06 single point with band energies (9 atoms, 5×5×5 k-mesh, bands at 3 k-points): 11 s on 16 vCPUs (Intel Xeon).", "Our DFT code, r²SCAN single point with band energies (9 atoms, 6×6×6 k-mesh, bands at 4 k-points): 8 s on 4 vCPUs (Intel Xeon).", "Our DFT code, r²SCAN DFPT Γ-point phonons, permittivity and Born charges with their ground state (9 atoms, 6×6×6 k-mesh, further k-points of its own for the field's response): 20 s on 16 vCPUs (Intel Xeon).", "pydefect, finite-size charge corrections, 45 runs: 1 to 4 s each on 4 vCPUs, summing to 1.7 min.", "Its runs, timed or not, include those on the perfect crystal, and the semilocal search for the defect's structures."]}}